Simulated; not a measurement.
{"formula": "RbSmTe2", "space_group": "R-3m", "property": "refractive index and optical absorption", "method": {"name": "r²SCAN+rVV10 by independent particles, moved to HSE06's gap, without excitons, local fields, phonons or spin–orbit coupling", "program": "our DFT code"}, "notes": ["The 4f electrons of Sm are held in the core, so every transition from or to them is missing, and the real crystal can absorb light below these onsets.", "The onsets share the error of HSE06's gap. In our tests on six semiconductors with 4f electrons in the core, HSE06's gap was narrower than the measured one, mostly an edge of absorption, by 0.35 eV on average and by up to 0.6.", "Coordinates of k are in the reciprocal axes of the conventional cell.", "The remaining notes are on the crystal's structure and ground state.", "Sm is calculated as trivalent, with its 4f electrons held in the core, so their moment and levels are left out. Its PAW file is pslibrary's, regenerated with an added f projector that was set by agreement with VASP.", "Sm's empty 4f level may really lie below the conduction band, and narrow the gap.", "The gap in r²SCAN+rVV10 is typically 20 to 30% too narrow, by our tests.", "With spin–orbit coupling a gap in r²SCAN+rVV10 is usually too narrow, so it needn't be nearer the real one than the gap without.", "The ground state's values with spin–orbit coupling are our DFT code's without it, plus the changes that VASP finds in r²SCAN, since our DFT code can't add it with our PAW files that hold 4f electrons in the core."], "caution": "Some of these results are doubtful; see the notes after them.", "structure": {"cell": {"a": 4.555, "c": 25.334}, "sites": [["Rb", "3a", 0, 0, 0], ["Sm", "3b", 0, 0, 0.5], ["Te", "6c", 0, 0, 0.2352]], "relaxed_in": "r²SCAN+rVV10", "starting_structure": "a calculated one from the Materials Project"}, "values": {"refractive_index_at_long_wavelengths": 2.47, "electronic_permittivity": 6.12, "refractive_index_at_589_nm": 2.78, "refractive_index_at_589_nm_by_polarisation": {"across c": 2.87, "along c": 2.58}, "birefringence_at_long_wavelengths": 0.162, "birefringence_at_589_nm": 0.296, "abbe_number": null, "onset_of_direct_absorption_at_1_per_μm_eV": 2.77, "onset_above_band_gap_eV": 0.87, "onset_of_direct_absorption_at_10_per_μm_eV": 2.87, "direct_absorption_at_589_nm_per_μm": 0, "efficiency_of_an_ideal_solar_cell_0.5_μm_thick_by_direct_absorption_percent": 4.8}, "ground_state": {"method": "r²SCAN+rVV10", "program": "our DFT code", "energy_above_hull_meV_per_atom": 0, "magnetic_order_without_4f_moments": "none"}, "notes_on_the_results": {"notes": ["Every transition is moved up by 0.44 eV, which makes the least direct gap 2.77 eV, as in HSE06. The band gap in HSE06 is 1.90 eV, and without phonons nothing is absorbed between the two.", "The transition across r²SCAN+rVV10's least direct gap, at the zone-boundary point k = (0, 0.5, 1), is allowed: its Kane energy 2|p|²/m is 2.18 eV, as a mean over polarisations (3.3 across c and 0.00 along c). Another strong transition lies only 0.14 eV higher, and isn't counted.", "The polarisations' onsets lie close together: their spread, from where one reaches 1 per μm to where all do, is 0.07 eV.", "Up to 10 eV, the mean ε₂, smoothed, has peaks of 11 at 3.2 eV and 8.7 at 5.3 eV.", "The mean index rises by 0.3963 from 656 to 486 nm, for an Abbe number of 4.5, which doesn't count, since with phonons the crystal would absorb some of that light across its indirect gap.", "Sunlight (AM1.5G) offers 16.9 mA/cm² above the band gap of 1.90 eV, of which a film 500 nm thick on a mirror, with no reflection at its front, absorbs 3.3 by direct transitions. With only the radiative loss of a perfect absorber with that gap, a film's efficiency would be 4.8%. With so indirect a gap a real film also absorbs with a phonon's help, as silicon does, and could be far more efficient.", "Spin–orbit coupling, which is left out, narrows the least direct gap by an estimated 0.22 eV, and may move the onsets by as much.", "The remaining notes are on the crystal's structure and ground state.", "The ground state's band edges weren't searched for again with spin–orbit coupling, so its gap with that may be too wide."], "on_the_method": {"known_error": "We have no test with 4f electrons held in the core, and in our tests on 54 other crystals with direct gaps over 1.2 eV, it missed the refractive index measured below the gap by 3% on average."}}, "run_times": {"this_property": ["Our DFT code, HSE06 single point with band energies (4 atoms, 64 k-points, bands at 2 k-points): 36 s on 16 vCPUs (Intel Xeon).", "Our DFT code, r²SCAN+rVV10 single point with independent-particle optics, 2 runs (4 atoms, 108 k-points): 13 s (1 k-point for the optics, 15 empty bands) and 1.7 min (32 empty bands) on 4 vCPUs (AMD EPYC).", "Together these used 17 vCPU-minutes."]}}